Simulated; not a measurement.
{"material": "Hf2Hg", "space_group": "I4/mmm (139)", "method": "Plane-wave PAW DFT in our DFT code, on a perfect, fully ordered crystal, which may really be disordered, or stable only at another pressure or temperature. The main method, r²SCAN, relaxed it at 0 K within its space group, and searched its primitive cell for a lower electronic or magnetic state. Its Fermi surface is in r²SCAN, PBEsol, LAK (the meta-GGA of Lebeda, Aschebrock and Kümmel), HSE06 and r²SCAN with spin–orbit coupling, all from that structure and any moments, with no further search. Spin–orbit coupling is left out unless it's named. The interpolated bands were cut into sheets at a row of energies, for a thermal mean at 295 K, and Chambers's formula was summed over the electrons' semiclassical orbits on them, without magnetic breakdown. Except in any section on phonons, the scattering isn't calculated. Every state is assumed to have either the same mean free path λ or the same relaxation time, whose size then cancels from the weak-field Hall coefficient.", "definitions": "The Hall tensor R is that of E = (R B) × J, and is negative for electrons. Its mean is a third of its trace. The Hall density is 1/|eR|, from that mean, and counts the carriers only for a single round pocket. ρλ is the resistivity times an equal path, and its mean is that of the mean conductivity. The Hall mobility is the size of the mean R over the mean resistivity, so in an anisotropic metal it mixes directions. It's left out where the anisotropy is extreme, or puts it above the mobility for every choice of axes. The ballistic conductance is per area of the named plane. x lies along a, y in the plane of a and b, and z at right angles to both.", "tests": "Our tests, as shares of a Hall tensor's largest component (or of 0.5e-10 m³/C, if that is more), for assumed scattering: in the main method, finer meshes and sheets moved about 4,000 metals' tensors at 0 K by a median 0.3%, about one in 100 by over 10%, and the worst by 56%. Our own sum over the triangles stands in for the orbits where the usual sheets failed, where ρλ differs over tenfold between directions, or where the tensors at 0 and 295 K lie very far apart. In PBEsol, VASP with BoltzTraP2 repeated 131 cells of up to 8 atoms within a median 2.5% for equal paths and 5% for equal times, though a tenth were over about 20% off, and the worst 73%. The finer settings moved the mean transverse magnetoresistance at 100 T nm by a median 0.3% of itself and up to 20%, where it's over 0.001%. HSE06's k-mesh is twice as coarse as the others', and neither it nor the phonons' meshes were tested.", "lab_check": "Our Hall coefficients missed their lab check, which was fixed beforehand for equal paths. In 15 nonmagnetic compounds at room temperature, two of them silicides and none an aluminide, the main method's differed from the measured ones by a median 59%, with one sign wrong, and 5 of 14 elements' signs were wrong too. For equal times the compounds' differed by 57%, with no sign wrong. With the phonons' own scattering they differed by 39%, with no sign wrong, in the 14 that gave a value. Most of the measurements are of films or were read off figures, and three doubtful ones were left out. Other studies of three of our worst misses, which we looked for only afterwards, differ from those used by up to tenfold and lie nearer to ours, so these figures may overstate our errors up to twofold.", "series": ["Crystals in I4/mmm with 1 Hg and 2 X in the primitive cell: Hall coefficients", "Crystals in I4/mmm with 2 Hf and 1 X in the primitive cell: Hall coefficients"], "doubts": ["Some of these results are doubtful; see the notes after them."], "with_the_phonons'_scattering": {"method": "The linearised Boltzmann equation was solved at 295 K, at each functional's own 0 K lattice and without spin–orbit coupling, with harmonic phonons and their couplings from density-functional perturbation theory. It leaves out thermal expansion, anharmonicity, defects and all other scattering. The mean free path is ρλ over the resistivity, averaged over three axes.", "by_method": {"PBEsol": {"Hall_coefficient_1e-10_m3_C": {"field along a": 0.523, "field along c": 0.919, "mean": 0.655}, "resistivity_uohm_cm": {"along a": 56.8, "along c": 68.4, "mean": 60.2}, "mean_free_path_nm": 2.07, "Hall_mobility_cm2_V_s": 1.1, "cell_lengths_A": [3.29, 3.29, 11.641]}, "RPBE": {"Hall_coefficient_1e-10_m3_C": {"field along a": 0.467, "field along c": 1.86, "mean": 0.93}, "resistivity_uohm_cm": {"along a": 50.1, "along c": 74.8, "mean": 56.3}, "mean_free_path_nm": 2.5, "Hall_mobility_cm2_V_s": 1.7, "cell_lengths_A": [3.363, 3.363, 11.923]}}, "no_result": {"r²SCAN": "Its harmonic phonons have imaginary modes, of up to 0.79i meV, beside which the scattering has no converged value."}, "the_resistivity's_lab_check": "This method missed its lab check. At room temperature the main method differed from the measured phonon-limited resistivities of 10 compounds by a factor of 1.6 on average (7 too low). Studies of one compound can differ by 70%. It differed from 16 less certain values, most of which include defects' resistance, by a factor of 1.9 on average (15 too low)."}, "Hall_coefficient_at_295_K_for_assumed_scattering_1e-10_m3_C": {"r²SCAN": {"equal_mean_free_paths": {"field along a": 1.04, "field along c": -0.097, "mean": 0.662}, "equal_relaxation_times": {"field along a": -0.993, "field along c": 0.792, "mean": -0.398}}, "PBEsol": {"equal_mean_free_paths": {"field along a": 0.841, "field along c": -1.0, "mean": 0.227}, "equal_relaxation_times": {"field along a": -0.827, "field along c": 0.419, "mean": -0.412}}, "LAK": {"equal_mean_free_paths": {"field along a": 0.62, "field along c": 0.526, "mean": 0.589}, "equal_relaxation_times": {"field along a": -1.63, "field along c": 0.964, "mean": -0.767}}, "HSE06": {"equal_mean_free_paths": {"field along a": 0.251, "field along c": 0.544, "mean": 0.349}, "equal_relaxation_times": {"field along a": -2.07, "field along c": 0.733, "mean": -1.13}}, "r²SCAN with spin–orbit coupling": {"equal_mean_free_paths": {"field along a": 1.29, "field along c": 0.105, "mean": 0.898}, "equal_relaxation_times": {"field along a": -1.58, "field along c": 0.775, "mean": -0.793}}}, "its_mean_for_equal_paths": {"sign": "All 5 methods with a value have it positive, though they share that assumption.", "range_across_methods_1e-10_m3_C": 0.671, "as_percent_of_their_mean_size": 120.0, "equal_times_give_the_opposite_sign_in": ["r²SCAN", "PBEsol", "LAK", "HSE06", "r²SCAN with spin–orbit coupling"]}, "by_band_in_r²SCAN_for_equal_paths": {"about": "The bands near the Fermi level, upwards in energy, but for those with next to no part. Two that a screw axis sticks together on a face of the zone count as one.", "bands": [{"percent_of_the_conductivity": 38.3, "part_of_the_mean_Hall_coefficient_1e-10_m3_C": 0.714}, {"percent_of_the_conductivity": 61.7, "part_of_the_mean_Hall_coefficient_1e-10_m3_C": -0.052}]}, "magnetoresistance": {"about": "The rise of the resistivity in a field, in % and to no finer than 0.001, for equal paths. It depends only on the field times the path. A mean is over fields and currents along x, y and z. These values have no lab check.", "transverse_mean": {"r²SCAN": {"100 T nm": 0.79, "1000 T nm": 31.0}, "PBEsol": {"100 T nm": 0.68, "1000 T nm": 28.0}, "LAK": {"100 T nm": 0.86, "1000 T nm": 33.0}, "HSE06": {"100 T nm": 0.85, "1000 T nm": 32.0}, "r²SCAN with spin–orbit coupling": {"100 T nm": 0.64, "1000 T nm": 31.0}}, "longitudinal_mean": {"r²SCAN": {"100 T nm": 0.23, "1000 T nm": 7.8}, "PBEsol": {"100 T nm": 0.25, "1000 T nm": 8.6}, "LAK": {"100 T nm": 0.22, "1000 T nm": 7.7}, "HSE06": {"100 T nm": 0.21, "1000 T nm": 7.5}, "r²SCAN with spin–orbit coupling": {"100 T nm": 0.2, "1000 T nm": 7.8}}, "in_r²SCAN_at_100_T_nm": {"field along x": {"current along x": 0.18, "current along y": 0.26, "current along z": 1.6}, "field along y": {"current along x": 0.26, "current along y": 0.18, "current along z": 1.6}, "field along z": {"current along x": 0.46, "current along y": 0.46, "current along z": 0.32}}}, "Fermi_surface": {"r²SCAN": {"rho_lambda_1e-16_ohm_m2": {"along a": 12.2, "along c": 23.5, "mean": 14.5}, "mean_speed_1e5_m_s": 4.8, "ballistic_conductance_1e15_S_m2": {"(001)": 0.406, "(100)": 0.557, "(110)": 0.599, "(101)": 0.547, "(111)": 0.591}}, "PBEsol": {"rho_lambda_1e-16_ohm_m2": {"along a": 11.7, "along c": 18.1, "mean": 13.2}, "mean_speed_1e5_m_s": 4.35, "ballistic_conductance_1e15_S_m2": {"(001)": 0.487, "(100)": 0.601, "(110)": 0.631, "(101)": 0.592, "(111)": 0.625}}, "LAK": {"rho_lambda_1e-16_ohm_m2": {"along a": 12.9, "along c": 35.8, "mean": 16.4}, "mean_speed_1e5_m_s": 5.37, "ballistic_conductance_1e15_S_m2": {"(001)": 0.308, "(100)": 0.504, "(110)": 0.558, "(101)": 0.492, "(111)": 0.549}}, "HSE06": {"rho_lambda_1e-16_ohm_m2": {"along a": 13.0, "along c": 41.5, "mean": 16.8}, "mean_speed_1e5_m_s": 6.16, "ballistic_conductance_1e15_S_m2": {"(001)": 0.282, "(100)": 0.495, "(110)": 0.552, "(101)": 0.483, "(111)": 0.541}}, "r²SCAN with spin–orbit coupling": {"rho_lambda_1e-16_ohm_m2": {"along a": 12.5, "along c": 28.0, "mean": 15.3}, "mean_speed_1e5_m_s": 4.62, "ballistic_conductance_1e15_S_m2": {"(001)": 0.358, "(100)": 0.538, "(110)": 0.576, "(101)": 0.526, "(111)": 0.568}}}, "at_0_K": {"Hall_coefficient_1e-10_m3_C": {"r²SCAN": {"equal_mean_free_paths": {"field along a": 1.52, "field along c": -0.06, "mean": 0.993}, "equal_relaxation_times": {"field along a": -0.755, "field along c": 0.818, "mean": -0.231}}}, "largest_change_of_a_component_with_finer_meshes_and_sheets_in_r²SCAN": {"equal_mean_free_paths": {"1e-10_m3_C": 0.006, "percent_of_the_largest_component": 0.4}, "equal_relaxation_times": {"1e-10_m3_C": 0.001, "percent_of_the_largest_component": 0.1}}}, "copper_calculated_likewise": {"Hall_coefficient_at_295_K_1e-10_m3_C": {"with_the_phonons'_scattering": {"r²SCAN": -0.399, "PBEsol": -0.389, "RPBE": -0.477}, "equal_mean_free_paths": {"r²SCAN": -0.357, "PBEsol": -0.358, "LAK": -0.35, "HSE06": -0.375}, "equal_relaxation_times": {"r²SCAN": -0.452, "PBEsol": -0.453, "LAK": -0.444, "HSE06": -0.472}}, "transverse_magnetoresistance_at_100_T_nm_percent": {"r²SCAN": 0.027, "PBEsol": 0.027, "LAK": 0.027, "HSE06": 0.028}}, "structure_in_r²SCAN": {"conventional_cell": {"lengths_A": [3.3401, 3.3401, 11.5646], "angles_deg": [90.0, 90.0, 90.0]}, "primitive_vectors_A": [[-1.6701, 1.6701, 5.7823], [1.6701, -1.6701, 5.7823], [1.6701, 1.6701, -5.7823]], "fractional_sites": [["Hf", 0.3347, 0.3347, 0.0], ["Hf", 0.6653, 0.6653, 0.0], ["Hg", 0.0, 0.0, 0.0]]}, "notes_on_the_results": {"doubts": ["In HSE06 the program warned of a possible lower state, with a gap or unpaired spins, though true metals can get that warning too. None was searched for.", "Its lattice has imaginary harmonic phonons at 295 K in r²SCAN, of up to 0.79i meV. Whether the real crystal keeps this structure wasn't calculated.", "The mean Hall coefficient's sign depends on the scattering: r²SCAN's for equal paths is the opposite of that for equal times, and so may be wrong."]}, "run_times": ["r²SCAN relaxation of the crystal, with a search for lower electronic states, in our DFT code (3 atoms): 441 s on 32 vCPUs (Intel Xeon).", "r²SCAN Fermi sheets at 295 K, with their orbits in a magnetic field, in our DFT code (3 atoms): 159 s on 16 vCPUs (Intel Xeon).", "r²SCAN Fermi sheets at 0 K, with their orbits in a magnetic field, in our DFT code, 2 runs (3 atoms): 29 to 52 s each on 16 vCPUs (AMD EPYC, Intel Xeon).", "PBEsol Fermi sheets at 295 K, with their orbits in a magnetic field, in our DFT code (3 atoms): 154 s on 16 vCPUs (AMD EPYC 9755).", "LAK Fermi sheets at 295 K, with their orbits in a magnetic field, in our DFT code (3 atoms): 65 s on 16 vCPUs (Intel Xeon).", "HSE06 Fermi sheets at 295 K, with their orbits in a magnetic field, in our DFT code (3 atoms): 87 s on 16 vCPUs (AMD EPYC).", "r²SCAN with spin–orbit coupling Fermi sheets at 295 K, with their orbits in a magnetic field, in our DFT code (3 atoms): 177 s on 16 vCPUs (Intel Xeon).", "r²SCAN phonons and their Hall coefficient, in our DFT code (3 atoms): 2,725 s on 32 vCPUs (Intel Xeon).", "PBEsol relaxation of the crystal, with a search for lower electronic states, in our DFT code (3 atoms): 599 s on 32 vCPUs (Intel Xeon).", "PBEsol phonons and their Hall coefficient, in our DFT code (3 atoms): 2,910 s on 32 vCPUs (Intel Xeon).", "RPBE relaxation of the crystal, with a search for lower electronic states, in our DFT code (3 atoms): 396 s on 32 vCPUs (Intel Xeon).", "RPBE phonons and their Hall coefficient, in our DFT code (3 atoms): 1,547 s on 32 vCPUs (AMD EPYC)."]}